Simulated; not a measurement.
{"formula": "Y2Pt6Ge", "space_group": "C2/m", "property": "orbital make-up of the electronic states", "method": {"name": "r²SCAN, with Löwdin's projections of the states", "program": "our DFT code", "known_error": "In our tests on 61 crystals, our DFT code and VASP agreed within 0.05 eV on a centre and 1 point on a share nine times in ten, but another choice of orbitals often changes a share by 10 to 60% of itself, and typically moves a centre by 0.1 eV, or by 0.3 for an early metal's d and 0.7 for a metal's p."}, "notes": ["Our DFT code projects the states on free atoms' orbitals, made orthogonal by Löwdin's method, and our own script averages over energy, so counts and shares are approximate.", "A shell's centre is the mean energy of the middle 80% of its filled states, over all its element's atoms, and its marks are the means around their 10% and 90% points. Its count includes its share of the bonds, so a formally empty shell has one too.", "Energies are from the Fermi level, and states are counted down to −12 eV, or −17 for Y 4d, Ge 4s and Ge 4p. A shell may have gaps between its marks, so its centre is a mean and needn't be a level. Weight in a distant band can pull a mark far out, and the centre too.", "Densities of states are of both spins, and are converged to about 5%, except beside narrow peaks and in dips. Those at the Fermi level are averaged over about 0.1 eV, so beside a steep edge they take in its tail.", "The rest of the states lies in shells that aren't named, such as most elements' outer s, or in no orbital, as between the atoms. Most metals' empty p shells aren't projected on, so their neighbours' counts and shares take in part of that weight.", "The d shell of Y is wide enough to take in part of the neighbours' states, so its weight in the filled states and at the Fermi level can be too high.", "These states are calculated without spin–orbit coupling, which would split Pt 5d."], "structure": {"cell": {"a": 9.634, "b": 5.596, "c": 6.191, "beta": 103.77}, "sites": [["Y", "4i", 0.3552, 0, 0.141], ["Pt", "4i", 0.1241, 0, 0.6981], ["Pt", "8j", 0.1332, 0.2567, 0.3112], ["Ge", "2a", 0, 0, 0]], "relaxed_in": "r²SCAN", "starting_structure": "a calculated one from the Alexandria database"}, "values": {"filled_shells": {"Y 4d": {"electrons_per_atom": 2.0, "centre_eV": -3.32, "lower_mark_eV": -6.3, "upper_mark_eV": -0.7}, "Pt 5d": {"electrons_per_atom": 9.0, "centre_eV": -3.51, "lower_mark_eV": -5.6, "upper_mark_eV": -1.5}, "Ge 4s": {"electrons_per_atom": 1.3, "centre_eV": -10.28, "lower_mark_eV": -11.2, "upper_mark_eV": -3.8}, "Ge 4p": {"electrons_per_atom": 2.8, "centre_eV": -4.9, "lower_mark_eV": -7.3, "upper_mark_eV": -1.2}}, "states_at_the_fermi_level_per_eV_per_atom": 0.36, "mean_states_per_eV_per_atom_in_ranges_from_the_fermi_level": {"−1.5 to 0 eV": 0.56, "−0.3 to 0 eV": 0.48, "0 to 0.3 eV": 0.34, "0 to 1.5 eV": 0.39}, "shares_at_the_fermi_level_percent": {"Pt 5d": 47, "Y 4d": 17, "Ge 4p": 8, "Ge 4s": 2, "the rest": 26}, "states_at_the_fermi_level_per_eV_per_atom_of_its_element": {"Y 4d": 0.27, "Pt 5d": 0.25, "Ge 4s": 0.072, "Ge 4p": 0.26}}, "ground_state": {"method": "r²SCAN", "program": "our DFT code", "energy_above_hull_meV_per_atom": 8, "magnetic_order": "none"}, "notes_on_the_results": {"notes": ["Within 1.5 eV of the Fermi level the density of states, per eV and atom and averaged over about 0.1 eV, is highest (1.06) at the lower end of that range. Within 1.5 eV of the Fermi level it is lowest (0.33) at +0.60 eV.", "The remaining notes are on the crystal's structure and ground state.", "The crystal lies 8 meV per atom above another structure of this formula, one built by analogy with a form of Ce₂Pt₆Ge, in space group P-3m1."]}, "run_times": {"this_property": ["Our DFT code, r²SCAN single point with density of states (9 atoms, 384 k-points, 2,156-point k-mesh for the density of states): 44 s on 16 vCPUs (AMD EPYC)."]}}